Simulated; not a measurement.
{"formula": "IrPS", "space_group": "P2_1/c", "property": "spin–orbit splittings at the band edges", "method": {"name": "r²SCAN with spin–orbit coupling", "program": "dft", "known_error": "In our tests on 11 semiconductors with no atom heavier than tellurium, r²SCAN's split-off energies were typically 5% under the measured ones (in Carrier and Wei, arXiv:cond-mat/0403409), while its gaps are usually too narrow, and its spin splittings have had only one test against measurement (Sakano et al., arXiv:1205.3005)."}, "notes": ["The bands, and so the gap, were made self-consistent with spin–orbit coupling, with no atom moved.", "The crystal has an inversion, which with time reversal keeps every level twofold, so no band's spins are split.", "Coordinates of k are in the reciprocal axes of the conventional cell.", "The remaining notes are on the crystal's structure and ground state.", "The gap in r²SCAN is typically 20 to 30% too narrow, by our tests."], "structure": {"cell": {"a": 5.838, "b": 5.673, "c": 5.8, "beta": 102.1}, "sites": [["Ir", "4e", 0.2428, 0.008, 0.2483], ["P", "4e", 0.1451, 0.1157, 0.8534], ["S", "4e", 0.3433, 0.6146, 0.1606]], "relaxed_in": "r²SCAN", "starting_structure": "a calculated one from the Alexandria database"}, "values": {"r²SCAN_gap_without_the_coupling_eV": 1.58, "r²SCAN_gap_with_the_coupling_eV": 1.6, "valence_top_at": "near k = (0.43, 0, −0.43)", "conduction_bottom_at": "near k = (0.44, 0, 0.23)", "valence_spin_splitting_meV": 0, "valence_spin_splitting_coefficient_α_eV_Å": 0, "conduction_spin_splitting_meV": 0, "conduction_spin_splitting_coefficient_α_eV_Å": 0}, "ground_state": {"method": "r²SCAN", "program": "dft", "energy_above_hull_meV_per_atom": 41, "magnetic_order": "none"}, "notes_on_the_results": {"notes": ["Without the coupling, neither edge is a threefold level that lies clear of the other bands, so no split-off energy is given.", "The remaining notes are on the crystal's structure and ground state.", "The crystal lies 41 meV per atom above another structure of this formula, one built by analogy with a form of IrSbS, in space group Pca2_1."]}, "run_times": {"this_property": ["r²SCAN+SOC single point with band energies (12 atoms, 48 k-points, with a search for the band edges over many further k-points): 11 s on 16 vCPUs (AMD EPYC)."]}}